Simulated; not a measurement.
{"formula": "Ag3TaTe4", "space_group": "P-43m", "property": "refractive index and optical absorption", "method": {"name": "r²SCAN+rVV10 by independent particles, moved to HSE06's gap, without excitons, local fields, phonons or spin–orbit coupling", "program": "dft", "known_error": "In our tests on 54 crystals with direct gaps over 1.2 eV, it missed the refractive index measured below the gap by 3% on average, while Abbe numbers were about a quarter too high, and absorption near the edge was often only half the measured."}, "notes": ["If p, d or f levels of Te form a band edge, spin–orbit coupling mixes them, which can brighten a weak or forbidden transition, though not one that parity forbids.", "The onsets share the error of HSE06's gap. In our tests on nine compounds of Cu with an early transition metal, HSE06 was usually too wide, by 0.3 eV on average, and in two such oxides of Ag it was within 0.25.", "Coordinates of k are in the reciprocal axes of the conventional cell.", "The remaining notes are on the crystal's structure and ground state.", "r²SCAN+rVV10 puts Cu's and Ag's filled d levels too high, so such a compound's gap is typically 0.6 to 1.1 eV too narrow, and can close.", "With spin–orbit coupling a gap in r²SCAN+rVV10 is usually too narrow, so it needn't be nearer the real one than the gap without."], "caution": "Some of these results are doubtful; see the notes after them.", "structure": {"cell": {"a": 6.353}, "sites": [["Ag", "3c", 0, 0.5, 0.5], ["Ta", "1b", 0.5, 0.5, 0.5], ["Te", "4e", 0.2548, 0.2548, 0.2548]], "relaxed_in": "r²SCAN+rVV10", "starting_structure": "a calculated one from the Alexandria database"}, "values": {"refractive_index_at_long_wavelengths": 2.75, "electronic_permittivity": 7.57, "refractive_index_at_589_nm": 3.2, "abbe_number": null, "onset_of_direct_absorption_at_1_per_μm_eV": 2.49, "onset_above_band_gap_eV": 0.59, "onset_of_direct_absorption_at_10_per_μm_eV": 2.63, "direct_absorption_at_589_nm_per_μm": 0, "efficiency_of_an_ideal_solar_cell_0.5_μm_thick_by_direct_absorption_percent": 10.0}, "ground_state": {"method": "r²SCAN+rVV10", "program": "dft", "energy_above_hull_meV_per_atom": 0, "magnetic_order": "none"}, "notes_on_the_results": {"notes": ["Every transition is moved up by 0.47 eV, which makes the least direct gap 2.29 eV, as in HSE06. The band gap in HSE06 is 1.90 eV, and without phonons nothing is absorbed between the two.", "The transition across r²SCAN+rVV10's least direct gap, at a point near k = (0.5, 0.5, 0.19), is forbidden or nearly so: its Kane energy 2|p|²/m is under 0.01 eV. The first transition at that point whose mean Kane energy is 1 eV or more lies 0.59 eV higher.", "Up to 9 eV, the mean ε₂, smoothed, has peaks of 13 at 3.2 eV, 8.9 at 4.1 eV, 9.2 at 4.9 eV and 8.6 at 7.4 eV.", "The index rises by 0.8379 from 656 to 486 nm, for an Abbe number of 2.6, which doesn't count, since the crystal absorbs at or near those wavelengths.", "Sunlight (AM1.5G) offers 16.9 mA/cm² above the band gap of 1.90 eV, of which a film 500 nm thick on a mirror, with no reflection at its front, absorbs 6.9 by direct transitions. With only the radiative loss of a perfect absorber with that gap, a film's efficiency would be 10.0%. With so indirect a gap a real film also absorbs with a phonon's help, as silicon does, and could be far more efficient.", "Spin–orbit coupling, which is left out, narrows the band gap by 0.15 eV, but hardly changes the least direct one."]}, "run_times": {"this_property": ["HSE06 single point with band energies (8 atoms, 54 k-points, bands at 3 k-points): 30 s on 16 vCPUs (AMD EPYC).", "r²SCAN+rVV10 single point with independent-particle optics, 2 runs (8 atoms, 5×5×5 k-mesh): 20 s (1 k-point for the optics, 22 empty bands) and 90 s (50 empty bands) on 4 vCPUs (AMD EPYC).", "Together these used 15 vCPU-minutes."]}}